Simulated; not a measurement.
{"formula": "Li2CuSb", "space_group": "F-43m", "property": "orbital make-up of the electronic states", "method": {"name": "r²SCAN, with Löwdin's projections of the states", "program": "our DFT code", "known_error": "In our tests on 61 crystals, our DFT code and VASP agreed within 0.05 eV on a centre and 1 point on a share nine times in ten, but another choice of orbitals often changes a share by 10 to 60% of itself, and typically moves a centre by 0.1 eV, or by 0.3 for an early metal's d and 0.7 for a metal's p."}, "notes": ["Our DFT code projects the states on free atoms' orbitals, made orthogonal by Löwdin's method, and our own script averages over energy, so counts and shares are approximate.", "A shell's centre is the mean energy of the middle 80% of its filled states, over all its element's atoms, and its marks are the means around their 10% and 90% points. Its count includes its share of the bonds, so a formally empty shell has one too.", "Energies are from the valence-band top, and states are counted down to −12 eV, or −17 for Sb 5s and Sb 5p. A shell may have gaps between its marks, so its centre is a mean and needn't be a level. Weight in a distant band can pull a mark far out, and the centre too.", "The shares of the highest filled and the lowest empty state are means over any states that are degenerate with them. Those within 0.3 eV can differ, since a flatter band nearby can outweigh that state.", "These states are calculated without spin–orbit coupling, which would split Sb 5p.", "The remaining notes are on the crystal's structure and ground state.", "A real form can lie above another if it is made at high pressure or temperature. DFT can also misrank two forms, as r²SCAN puts rutile above anatase, and hcp Co above bcc.", "With spin–orbit coupling a gap in r²SCAN is usually too narrow, so it needn't be nearer the real one than the gap without."], "caution": "Some of these results are doubtful; see the notes after them.", "structure": {"cell": {"a": 6.298}, "sites": [["Li", "4a", 0, 0, 0], ["Li", "4c", 0.25, 0.25, 0.25], ["Cu", "4b", 0.5, 0.5, 0.5], ["Sb", "4d", 0.75, 0.75, 0.75]], "relaxed_in": "r²SCAN", "starting_structure": "a calculated one from the Materials Project"}, "values": {"filled_shells": {"Cu 3d": {"electrons_per_atom": 9.8, "centre_eV": -3.58, "lower_mark_eV": -4.4, "upper_mark_eV": -2.6}, "Sb 5s": {"electrons_per_atom": 1.6, "centre_eV": -10.46, "lower_mark_eV": -11.2, "upper_mark_eV": -6.5}, "Sb 5p": {"electrons_per_atom": 4.6, "centre_eV": -3.7, "lower_mark_eV": -5.8, "upper_mark_eV": -1.4}}, "shares_within_0.3_eV_of_the_valence_band_top_percent": {"Sb 5p": 75, "Cu 3d": 19, "Sb 5s": 1, "the rest": 5}, "shares_within_0.3_eV_of_the_conduction_band_bottom_percent": {"Sb 5s": 10, "Cu 3d": 7, "Sb 5p": 2, "the rest": 82}, "shares_of_the_highest_filled_state_percent": {"Sb 5p": 79, "Cu 3d": 19, "the rest": 2}, "shares_of_the_lowest_empty_state_percent": {"Sb 5s": 11, "Cu 3d": 8, "the rest": 81}}, "ground_state": {"method": "r²SCAN", "program": "our DFT code", "energy_above_hull_meV_per_atom": 33, "magnetic_order": "none"}, "notes_on_the_results": {"notes": ["The rest of the states lies in shells that aren't named, such as most elements' outer s, or in no orbital, as between the atoms. At the conduction-band bottom it is so large that the named shells are a poor description. Most metals' empty p shells aren't projected on, so their neighbours' counts and shares take in part of that weight.", "The remaining notes are on the crystal's structure and ground state.", "Another structure of this formula, one built by analogy with a form of Li₂CuAs, in space group P6_3/mmc, lies 7 meV per atom below the crystal.", "Without spin–orbit coupling, a narrow gap in r²SCAN of a compound of Sb, Te, Hg or Tl can be too wide as well as too narrow."]}, "run_times": {"this_property": ["Our DFT code, r²SCAN single point with density of states (4 atoms, 8×8×8 k-mesh, 15×15×15 k-mesh for the density of states): 8 s on 4 vCPUs (AMD EPYC)."]}}